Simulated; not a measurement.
{"formula": "Ca2LaNi", "space_group": "Amm2", "property": "plasma frequency and Fermi velocity", "method": {"name": "r²SCAN", "program": "The DFT code and BoltzTraP2 26.3.1", "known_error": "In our tests on 28 metals, its plasma frequencies missed the measured ones by 13% in the median and were mostly too high, most of all in the magnets Fe and FeSn, at 1.7 and 2.6 times the measured."}, "notes": ["BoltzTraP2 interpolated the bands from 264 irreducible k-points. The sums over the Fermi surface are at 300 K, without spin–orbit coupling. The plasma frequency is Drude's, unscreened. All electrons are taken to have one mean free path λ, which isn't calculated. Correlations that make electrons heavier are left out."], "caution": "The crystal's structure or ground state is in some doubt; see the notes after the results.", "values": {"plasma_frequency_eV": 3.16, "rms_fermi_velocity_1e5_m_per_s": 4.02, "resistivity_times_mean_free_path_1e-16_ohm_m2": 20.9, "lowest_plasma_frequency_eV": 2.15, "highest_plasma_frequency_eV": 3.74, "resistivity_times_mean_free_path_along_best_axis_1e-16_ohm_m2": 14.4, "resistivity_times_mean_free_path_along_worst_axis_1e-16_ohm_m2": 43.6}, "structure": {"cell": {"a": 3.738, "b": 4.141, "c": 16.929}, "sites": [["Ca", "2a", 0, 0, 0], ["Ca", "2b", 0.5, 0, 0.3321], ["La", "2a", 0, 0, 0.674], ["Ni", "2b", 0.5, 0, 0.1531]], "relaxed_in": "r²SCAN", "starting_structure": "a calculated one from the Alexandria database"}, "ground_state": {"method": "r²SCAN", "program": "dft", "energy_above_hull_meV_per_atom": 65, "magnetic_order": "none"}, "notes_on_the_results": {"notes": ["The plasma frequency is 3.74 eV along b, 3.37 along a and 2.15 along c, with a root mean square of 3.16. On their own k-mesh, these sums have 0.78 states per eV and atom at the Fermi level.", "The resistivity times λ is 14.4 × 10⁻¹⁶ Ω m² along b, 19.4 along a and 43.6 along c, with a harmonic mean of 20.9.", "The remaining notes are on the crystal's structure and ground state.", "Another structure of this formula, one built by analogy with a form of LaMg₂Ni, in space group Cmcm, lies 12 meV per atom below the crystal."]}, "run_times": {"this_property": ["r²SCAN single point with band energies, 3 runs (4 atoms, 360 k-points): from 25 s (bands at 110 k-points) to 35 s (bands at 320 k-points) on 4 vCPUs (Intel Xeon), summing to 92 s.", "BoltzTraP2, band interpolation and Boltzmann transport, 2 runs (4 atoms, 6 bands): 4 s (110 irreducible k-points) and 4 s (264 irreducible k-points) on 4 vCPUs (AMD EPYC).", "Together these used 6.7 vCPU-minutes."]}}